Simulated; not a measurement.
{"formula": "C8H12O4S", "space_group": "P2_1", "property": "orbital make-up of the electronic states", "method": {"name": "r²SCAN+rVV10, with Löwdin's projections of the states", "program": "our DFT code", "known_error": "In our tests on 61 crystals, our DFT code and VASP agreed within 0.05 eV on a centre and 1 point on a share nine times in ten, but another choice of orbitals often changes a share by 10 to 60% of itself, and typically moves a centre by 0.1 eV, or by 0.3 for an early metal's d and 0.7 for a metal's p."}, "notes": ["Our DFT code projects the states on free atoms' orbitals, made orthogonal by Löwdin's method, and our own script averages over energy, so counts and shares are approximate.", "A shell's centre is the mean energy of the middle 80% of its filled states, over all its element's atoms, and its marks are the means around their 10% and 90% points. Its count includes its share of the bonds, so a formally empty shell has one too.", "What a shell has below the lowest energy that is counted, as in the 2s bands of N, O and F, is left out, so its count can be short.", "Energies are from the valence-band top, and states are counted down to −12 eV. A shell may have gaps between its marks, so its centre is a mean and needn't be a level. Weight in a distant band can pull a mark far out, and the centre too.", "The shares of the highest filled and the lowest empty state are means over any states that are degenerate with them. Those within 0.3 eV can differ, since a flatter band nearby can outweigh that state.", "The rest of the states lies in shells that aren't named, such as most elements' outer s, or in no orbital, as between the atoms.", "The remaining notes are on the crystal's structure and ground state.", "In a crystal of molecules, the gap in r²SCAN+rVV10 was typically 35 to 45% narrower than by G₀W₀ in our tests."], "structure": {"cell": {"a": 6.436, "b": 9.194, "c": 7.746, "beta": 105.57}, "sites": [["C", "2a", 0.0737, 0.003, 0.1495], ["C", "2a", 0.0924, 0.9002, 0.0004], ["C", "2a", 0.0992, 0.9248, 0.3297], ["C", "2a", 0.2549, 0.2215, 0.4634], ["C", "2a", 0.3522, 0.1036, 0.3726], ["C", "2a", 0.3904, 0, 0.8688], ["C", "2a", 0.4079, 0.6207, 0.5995], ["C", "2a", 0.458, 0.8862, 0.0128], ["H", "2a", 0.0211, 0.4615, 0.6038], ["H", "2a", 0.0394, 0.3217, 0.0289], ["H", "2a", 0.0809, 0.5599, 0.8945], ["H", "2a", 0.0889, 0.8069, 0.3159], ["H", "2a", 0.0814, 0.2057, 0.4399], ["H", "2a", 0.2807, 0.3273, 0.4091], ["H", "2a", 0.3309, 0.2239, 0.6074], ["H", "2a", 0.326, 0.6153, 0.4566], ["H", "2a", 0.3489, 0.5338, 0.6693], ["H", "2a", 0.3719, 0.7264, 0.6487], ["H", "2a", 0.4578, 0.9733, 0.7575], ["H", "2a", 0.4498, 0.1059, 0.9234], ["O", "2a", 0.2489, 0.1033, 0.1834], ["O", "2a", 0.2917, 0.822, 0.0587], ["O", "2a", 0.3113, 0.9624, 0.431], ["O", "2a", 0.3588, 0.3489, 0.9187], ["S", "2a", 0.1003, -0.006, 0.7939]], "relaxed_in": "r²SCAN+rVV10", "starting_structure": "a measured one from the Crystallography Open Database"}, "values": {"filled_shells": {"C 2p": {"electrons_per_atom": 2.6, "centre_eV": -5.37, "lower_mark_eV": -9.0, "upper_mark_eV": -2.6}, "H 1s": {"electrons_per_atom": 0.7, "centre_eV": -5.1, "lower_mark_eV": -8.8, "upper_mark_eV": -2.5}, "O 2p": {"electrons_per_atom": 4.5, "centre_eV": -4.14, "lower_mark_eV": -8.9, "upper_mark_eV": -1.0}, "S 3p": {"electrons_per_atom": 4.0, "centre_eV": -2.12, "lower_mark_eV": -6.0, "upper_mark_eV": -0.1}}, "shares_within_0.3_eV_of_the_valence_band_top_percent": {"S 3p": 76, "O 2p": 8, "C 2p": 7, "H 1s": 6, "the rest": 2}, "shares_within_0.3_eV_of_the_conduction_band_bottom_percent": {"C 2p": 44, "O 2p": 25, "S 3p": 11, "H 1s": 9, "the rest": 11}, "shares_of_the_highest_filled_state_percent": {"S 3p": 77, "C 2p": 8, "O 2p": 6, "H 1s": 6, "the rest": 2}, "shares_of_the_lowest_empty_state_percent": {"C 2p": 43, "O 2p": 22, "S 3p": 13, "H 1s": 11, "the rest": 12}}, "ground_state": {"method": "r²SCAN+rVV10", "program": "our DFT code", "energy_above_hull_meV_per_atom": 197, "magnetic_order": "none"}, "notes_on_the_results": {"notes": ["The remaining notes are on the crystal's structure and ground state.", "Its volume ends 6% smaller than in the measured structure from which it began. The calculation leaves out thermal and zero-point expansion."]}, "run_times": {"this_property": ["Our DFT code, r²SCAN+rVV10 single point with density of states (50 atoms, 48 k-points, 432-point k-mesh for the density of states): 2.0 min on 16 vCPUs (AMD EPYC)."]}}